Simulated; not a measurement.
{"formula": "Ga2Te3", "space_group": "Cc", "property": "point defect", "of": {"defect": "interstitial H"}, "method": {"name": "r²SCAN+rVV10 supercell at one k-point, searched from several starting structures in PBEsol, corrected for its size, and set against HSE06's band edges", "program": "VASP 6.6.1, with our DFT code for the band edges and the permittivity, and pydefect 0.10.1 for the correction", "known_error": "Hydrogen's levels were 0.07 eV from measured ones on average in eight semiconductors; formation energies were 0.5 eV off for Schottky and Frenkel pairs, nearly all in halides, and a like calculation of neutral oxygen vacancies was 0.8 eV off."}, "notes": ["Charges from +1 to −1 were calculated, in a supercell of 50 atoms whose images lie 11.7 Å apart. There, at one mean-value k-point, away from Γ, VASP relaxed twelve defect structures with PBEsol, and then, with r²SCAN+rVV10, the best at each charge that the defect held. A relaxation stops, often at its first step in the second functional, once it is predicted to gain under 4 meV more in the first or 8 meV in the second, and that gain is counted. One that runs out of steps may have up to 50 meV left. The size correction (after Kumagai and Oba) uses a static permittivity of 12.0 to 15.3 by axis.", "H₂ is taken as no richer than at 1000 K and 1 bar, and all else is at 0 K.", "Only its likeliest places were calculated, so a lower one may have been missed. Only the nearest neighbours are listed, so longer bonds may be left out.", "The remaining notes are on the crystal's structure and ground state.", "Without spin–orbit coupling, a narrow gap in r²SCAN+rVV10 of a compound of Sb, Te, Hg or Tl can be too wide as well as too narrow.", "With spin–orbit coupling a gap in r²SCAN+rVV10 is usually too narrow, so it needn't be nearer the real one than the gap without."], "caution": "Some of these results are doubtful; see the notes after them.", "values": {"host_band_gap_eV": 1.35, "stable_charges": [1, -1], "transition_levels": [{"charges": "+1/-1", "above_valence_band_eV": 0.69, "below_conduction_band_eV": 0.66}], "formation_energy_with_fermi_level_at_valence_band_top_eV": {"+1": 0.84, "-1": 2.23}, "formation_energy_with_fermi_level_in_mid_gap_eV": 1.52, "growth_for_these_energies": {"favours_the_defect": "most", "chemical_potentials_from_elements_at_0_K_eV": {"H": -0.71}, "in_equilibrium_with": ["H₂ gas at 1000 K and 1 bar"]}}, "structure": {"cell": {"a": 7.231, "b": 12.634, "c": 7.21, "beta": 108.83}, "sites": [["Ga", "4a", 0, 0.0866, 0], ["Ga", "4a", 0.0283, 0.2497, 0.5032], ["Te", "4a", 0.1275, 0.4176, 0.3581], ["Te", "4a", 0.1384, 0.2637, 0.8915], ["Te", "4a", 0.1697, 0.0772, 0.3873]], "relaxed_in": "r²SCAN+rVV10", "starting_structure": "a calculated one from the Materials Project"}, "ground_state": {"method": "r²SCAN+rVV10", "program": "our DFT code", "energy_above_hull_meV_per_atom": 0, "magnetic_order": "none"}, "notes_on_the_results": {"notes": ["Aligned by the mean electrostatic potential, HSE06's valence-band top lies 0.21 eV below r²SCAN+rVV10's, and its conduction-band bottom 0.21 eV above r²SCAN+rVV10's, whose gap is 0.93 eV with the supercell's settings. These values leave out spin–orbit coupling, which narrows the ground state's gap by 0.16 eV. Unless it is said below, a deep level stays put while those edges move, so its depth changes by that edge's shift.", "The level (+1/−1) takes more than one electron at once (negative U), and there the charge 0 lies 0.54 eV higher with its electron self-trapped (and its self-interaction taken out).", "At a charge of +1, it has 1 Te at 1.73 Å. At a charge of −1, it has 1 Ga at 1.53 Å, and one Ga atom has moved 1.2 Å towards it.", "These further numbers aren't settled. The distortion that traps the electron costs 0.33 eV, so that its light would peak at 0.90 eV.", "With the Fermi level at the valence-band top, the formation energy is 2.08 eV at a charge of 0. By these runs that charge is never stable."]}, "run_times": {"this_property": ["Our DFT code, r²SCAN single point, 2 runs (10 atoms): 14 s (36 k-points) and 27 s (5×5×5 k-mesh) on 4 vCPUs (AMD EPYC).", "Our DFT code, r²SCAN single point with band energies (10 atoms, 36 k-points, bands at 79 k-points): 18 s on 16 vCPUs (AMD EPYC).", "Our DFT code, r²SCAN single point with band energies, 3 runs (10 atoms): from 18 s (4×4×4 k-mesh, bands at 4 k-points) to 26 s (36 k-points, bands at 46 k-points) on 4 vCPUs (AMD EPYC), summing to 68 s.", "Our DFT code, HSE06 single point with band energies (10 atoms, 60 k-points, bands at 5 k-points): 5.0 min on 16 vCPUs (AMD EPYC).", "Our DFT code, r²SCAN DFPT Γ-point phonons, permittivity and Born charges with their ground state (10 atoms, 80 k-points, 6×6×6 k-mesh for the density and further k-points of its own for the field's response): 3.9 min on 16 vCPUs (AMD EPYC).", "pydefect, finite-size charge corrections, 15 runs: 2 to 4 s each on 4 vCPUs (AMD EPYC), summing to 45 s.", "Its runs, timed or not, include those on the perfect crystal, and any on an element, but not those behind its hull of competing phases."]}}